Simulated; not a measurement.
{"formula": "U3Pt3Sb4", "space_group": "I-43d", "property": "Mössbauer parameters", "of": {"nucleus": "121Sb"}, "method": {"name": "r²SCAN", "program": "dft", "known_error": "In our tests its isomer shifts missed 16 measured ones by 0.5 mm/s on average, and its quadrupole couplings missed 83 measured ones of various elements, three of them Sb's, by 10% in the median."}, "notes": ["The parameters are for atoms at rest. Velocities are for the γ ray of 37.13 keV. The coupling is eQVzz, for the ground level's tabulated quadrupole moment Q of −543 mb (Stone, IAEA, INDC(NDS)-0833, 2021).", "The hyperfine field rests on the calculated magnetic order, leaves out its orbital and dipolar parts, and isn't given as a value. At Sb in Pd₂MnSb it was 15% too large (Phys. Rev. C 13, OSTI 7362589).", "The isomer shift is against InSb, from the density at the nucleus by a straight line that is fitted to the measured shifts of 16 sites. In our tests that line put InSb itself at +0.47 mm/s, and not at zero. How well it ranks similar crystals hasn't been tested.", "Spin–orbit coupling is left out, which can move the gradients at and beside U, Pt and Sb. In our tests it moved some heavy elements' by next to nothing, and Bi's in Bi₂Se₃ by over half.", "The gradients are those of the magnetic state, whose order, uneven filling of the orbitals or slight distortion can give a site a gradient or an asymmetry that the structure's symmetry forbids.", "A range runs over a site's atoms, which the magnetic state makes differ.", "The remaining notes are on the crystal's structure and ground state.", "A partly filled 5f shell has several states in r²SCAN, and a calculation can end in one that is up to 0.1 eV per atom above the lowest, with another gap and another ranking of the magnetic orders.", "The ground state's moments on uranium are the spins alone, without the orbital moments that spin–orbit coupling brings. The real moments on uranium, and their order, may be quite different, or they may vanish.", "r²SCAN can choose the wrong magnetic order, or give one to a crystal that really has none."], "caution": "The crystal's structure or ground state is in some doubt; see the notes after the results.", "structure": {"cell": {"a": 9.782}, "sites": [["U", "12a", 0.375, 0, 0.25], ["Pt", "12b", 0.875, 0, 0.25], ["Sb", "16c", 0.0866, 0.0866, 0.0866]], "relaxed_in": "r²SCAN", "starting_structure": "a calculated one from the Materials Project"}, "values": {"sites": {"Sb": {"isomer_shift_mm_per_s": {"from": 0.95, "to": 0.97}, "quadrupole_coupling_mm_per_s": 7.75, "Vzz_1e21_V_per_m2": -17.7, "asymmetry": {"from": 0.01, "to": 0.07}, "Vzz_axis": "along ⟨111⟩", "contact_hyperfine_field_T": null}}}, "ground_state": {"method": "r²SCAN", "program": "dft", "energy_above_hull_meV_per_atom": 0, "magnetic_order": "antiferromagnetic"}, "notes_on_the_results": {"notes": ["At Sb the calculation gives a contact hyperfine field of size 1.9 to 3.6 T.", "By Löwdin's projections, Sb's valence shell holds 1.52 s and 3.46 p electrons, of which the p orbital along the axis of Vzz holds 1.25 electrons, and the two across it 1.11 each on average. These counts move charge from anions to cations, so they compare only between sites with like neighbours, and to about 0.03 electron. In our tests an imbalance of under 0.2 electron followed the gradient poorly. In a few test crystals an s electron was worth about −19 mm/s of shift, and a p electron +1.", "The remaining notes are on the crystal's structure and ground state.", "In its magnetic order, a distortion shifts atoms by up to 0.02 Å, which is averaged out in the structure that is given.", "The ground state's band edges weren't searched for again with spin–orbit coupling, so its gap with that may be too wide.", "Without spin–orbit coupling, a narrow gap in r²SCAN of a compound of Sb, Te, Hg or Tl can be too wide as well as too narrow."]}, "run_times": {"this_property": ["r²SCAN single point with electric field gradients (20 atoms, 128 k-points, spin-polarised): 11 min on 16 vCPUs (AMD EPYC).", "r²SCAN single point (20 atoms, 128 k-points, spin-polarised): 12 min on 16 vCPUs (AMD EPYC).", "Together these used 6.1 vCPU-hours."]}}